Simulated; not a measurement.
{"title": "Selective deposition: binding and first reactions of SiMe₃(NMe₂) [(dimethylamino)trimethylsilane] on bare amorphous Al₂O₃", "notation": "A star marks what is bound to the surface. Me is methyl and NMe₂ is dimethylamido.", "series": [{"series": "Selective deposition: SiMe₃(NMe₂) [(dimethylamino)trimethylsilane] on each surface", "what_changes": "the surface"}, {"series": "Selective deposition: each inhibitor on bare amorphous Al₂O₃", "what_changes": "the inhibitor"}], "method": {"slab": "The slab was cut from a glass that the learned potential PET-MAD-S 1.6 quenched from the melt, and that r²SCAN+rVV10 relaxed to zero stress. Its lower part is held, and carries three split water molecules. That potential placed the water, and annealed the slab, and r²SCAN+rVV10 then chose among several forms. For this record DFT relaxed all but the 52 held atoms of the slab's 99 (Al₃₆H₆O₅₇), in a periodic cell of 10.36 by 10.70 Å at 90° (1.11 nm²) that is 30 Å high.", "dft": "Plane-wave PAW DFT, with a cutoff of 540 eV (around which the plane waves fade out), the Γ point alone, Gaussian smearing of 0.01 eV and a dipole correction. Each gas is one molecule in a box, at the same cutoff. Structures were converged on r²SCAN+rVV10's own forces, to 0.03 eV/Å unless a doubt says otherwise, by our optimiser, in which a learned potential only chooses the next point. Each energy is then a single point with a search for lower electronic states, magnetic ones included. The values in HSE06-D3(BJ), optB88-vdW, rev-vdW-DF2 and ωB97M-V are such single points on r²SCAN+rVV10's structures, and not those methods' own minima or saddles.", "search_for_poses": "Poses of the whole molecule were proposed by the learned potential PET-MAD-S 1.6.0 and another learned potential, from 240 starts and by brief heating. DFT relaxed 6 of the lowest. The bound state is the lowest that stayed whole, of those and of the reactions' own starts, and a lower one may exist.", "search_for_reactions": "The sorts of reaction were chosen by rule, from the molecule's groups and the face's sites. Each was searched with the potential PET-MAD (PET-MAD-S 1.6, learned from r²SCAN without spin), with D3(BJ) added, from many docked starts at a few sites of each kind and from the lowest poses, by climbing from half-made bonds and by driving them. A second search with a learned potential proposed further paths. DFT followed the likeliest paths of the likeliest sorts, going by their tops and by how firmly their products are held. A product is its own path's, and a lower one may lie at another site. A saddle has a negative curvature in DFT, and was followed down on both sides. No barrier was searched for between the gas, the bound state and a path's own start. A lower path, or another reaction altogether, may exist.", "warnings": "The optimiser's points go through the program's interface for dynamics, which can warn of a trajectory's energy whenever the search jumps to an unrelated structure. A real change of electronic state at a given structure shows against its single point, and is then listed as a doubt.", "states": "All of these are r²SCAN+rVV10's, unless a key names another method. An atom's number is its place in the cell, and a bonded neighbour is any atom within about 1.3 times the sum of the covalent radii, which at a saddle can be a mere contact. Energies count from the surface before the step, with any arriving gas far away. An imaginary wavenumber is from DFT's curvature along a direction that the optimiser's model gave, so its size is a lower limit. A slab's gap and edges are those of the whole thin slab at its k-points, surface states and underside included, so they aren't the material's own. Where a molecule has no bound empty level, its LUMO is a state of its box. The dipole is the whole cell's, and is positive where its positive end is on top. Lists of vibrations hold the other atoms still, and so can give a smaller imaginary one. Positions are those of the molecule and the atoms that hold it, with the vacuum along +z."}, "known_errors": ["This method's transition states missed our check against measurements: r²SCAN+rVV10 put 18 of 19, mostly of small molecules on silicon and metals, lower against the gas than experiments do, and was off by 0.38 eV on average (76% of their mean size, or 3.7 decades in a rate at 250 °C), and rev-vdW-DF2 by 0.30 eV (59%). A second check judged r²SCAN+rVV10's mean errors by pass marks that we fixed beforehand. Its measurements are mostly of small molecules, and its desorptions mostly of weakly bound ones, near 200 K. The 55 free-energy barriers to desorption from metals were 22% off, mostly too high, which passes, but is no better than guessing one value for all (rev-vdW-DF2 was 30% off, mostly too low, and misses). Without Au and Ag r²SCAN+rVV10's error is 32%, which would miss. The 31 on bare oxides and graphite were 18% off, which passes (rev-vdW-DF2 was 29% off, and misses). The 20 prefactors of desorption were 1.5 decades off, mostly too high, which only just passes, but is no better than guessing one value for all. The 16 free-energy barriers to a first reaction on metals were 26% off, mostly too low, which misses (rev-vdW-DF2 was 26% off, mostly too low, and misses). The 14 free-energy barriers to a layer's decomposition on metals were 51% off, mostly too high, which misses, and is no better than guessing one value for all (rev-vdW-DF2 was 50% off, and misses). The worst was four times too high, in a perfect layer that left its fragments no free site, and 3 more layers gave no value. The 10 chances that a precursor reacts at a collision were 4.2 decades off, too high in 8, which misses, and is no better than guessing one value for all (rev-vdW-DF2 was 4.0 decades off, too high in 8, and misses). About half of those references are our estimates from the dose that saturates a face, whereas the calculation is for its best site. The 12 chances that H₂ or CH₄ reacts at a collision with a metal were 1.6 decades off, too high in 12, which passes (rev-vdW-DF2 was 1.0 decades off, too high in 10, and passes). The 43 full layers' densities were 27% off, which misses. On metals the outcome was right for 42 of 43 molecules that react on heating, and 18 of 27 that leave whole, which misses. Another 5 of its slowest cases hadn't ended. No rate was checked for a precursor of Mo, Ru or Hf, on a native oxide, or for any precursor on a layer.", "In r²SCAN+rVV10, 39 bound states moved by 0.02 eV on average (1% of the binding), and by 0.2 eV at most. The tops of 34 fastest reactions moved by 0.11 eV (11% of the barrier): four were lower by 0.1 to 0.5 eV, and three were higher, the worst by 0.8 and 1.2 eV. Once a slower reaction's top fell by 0.5 eV, which made it the fastest. Both searches share their potentials and their rules for sites, so they can miss the same path.", "Outside the rates, energies are electronic ones, extrapolated to no smearing, with no zero-point, thermal or entropy terms and no spin–orbit coupling. They hold for this slab and coverage, and the slab's size wasn't varied for this case.", "The face is one ideal slab, without steps, defects or impurities other than any that its description names, and it carries one such molecule in each cell.", "These are calculated steps on ideal slabs, and no forecast of whether or where a film grows, even where the methods agree. A rule that we built on such steps called 22 of 50 published cases of selective deposition rightly (44%), where always saying “no selectivity” gets 25."], "doubts": ["This is one patch of 1.1 nm² of one glass, whose sites differ from each other and from other patches'."], "binding": {"value": {"quantity": "adsorption energy, which is negative where it binds. With its sign turned it's the barrier to desorption, if none lies in the way of adsorption", "eV": {"r²SCAN+rVV10": -1.95, "HSE06-D3(BJ)": -1.98, "optB88-vdW": -1.96, "rev-vdW-DF2": -1.76, "ωB97M-V": -1.99}, "agreement": "The slab's 5 methods with dispersion agree on the sign, and span 0.23 eV, or 12% of r²SCAN+rVV10's value."}, "relaxed_poses_above_the_lowest_in_r²SCAN+rVV10_eV": "0.00 (it reacted), 0.42 (it reacted), 0.61, 0.61, 0.62, 0.62. These are the relaxations' own energies, before any search for a lower magnetic state.", "held_by": "1 bond between its N and the face's Al", "shortest_distances_Å": {"its N to the face's Al": 2.01}, "its_most_stretched_bond": "Si–N, by 6%", "states": {"the surface alone": {"bonded_neighbours_Å": {"Al88": "O71 1.67, O82 1.67, O61 1.76"}, "bader_charges_e": {"Al88": 2.54}, "gap_eV": {"r²SCAN+rVV10": 4.33, "HSE06-D3(BJ)": 5.39}, "band_edges_from_the_vacuum_eV": {"r²SCAN+rVV10": {"highest_filled": -7.2, "lowest_empty": -2.87}, "HSE06-D3(BJ)": {"highest_filled": -8.03, "lowest_empty": -2.64}}, "dipole_e_Å": -0.65}, "the free molecule": {"bonded_neighbours_Å": {"Si100": "N114 1.73, C101 1.87, C105 1.87, C109 1.88", "N114": "C113 1.45, C115 1.45, Si100 1.73"}, "bader_charges_e": {"Si100": 3.02, "N114": -1.51}, "homo_lumo_gap_eV": {"r²SCAN+rVV10": 4.76, "HSE06-D3(BJ)": 5.12}}, "the bound molecule": {"bonded_neighbours_Å": {"Al88": "O71 1.70, O82 1.71, O61 1.81, N114 2.01", "Si100": "N114 1.83, C105 1.86, C101 1.86, C109 1.87", "N114": "C113 1.49, C115 1.49, Si100 1.83, Al88 2.01"}, "bader_charges_e": {"Al88": 2.56, "Si100": 2.98, "N114": -1.58, "sum over the atoms from the gas": 0.01}, "gap_eV": {"r²SCAN+rVV10": 4.09, "HSE06-D3(BJ)": 5.15}, "dipole_e_Å": 0.19}}, "vibrations": {"method": "r²SCAN+rVV10, harmonic, with imaginary wavenumbers written as negative", "moving_atoms": "C5H15NSi", "zero_point_energy_less_the_reactants_eV": 0.1, "wavenumbers_per_cm": [3133, 3128, 3120, 3114, 3110, 3095, 3094, 3092, 3090, 3073, 3019, 3017, 3015, 3011, 2997, 1516, 1502, 1494, 1481, 1466, 1462, 1456, 1450, 1447, 1443, 1433, 1426, 1283, 1274, 1270, 1248, 1199, 1129, 1123, 1033, 913, 864, 862, 854, 772, 764, 697, 691, 677, 658, 595, 484, 357, 338, 317, 291, 260, 248, 231, 222, 212, 195, 189, 177, 162, 149, 108, 85, 52, 32, 28]}, "positions_Å": "O61 0.72 5.57 14.86; O71 -1.58 6.82 16.07; O82 1.17 8.14 15.50; Al88 0.11 6.87 15.95; Si100 0.80 7.93 18.80; C101 2.43 8.77 18.55; H102 2.55 9.13 17.53; H103 2.46 9.65 19.20; H104 3.29 8.15 18.82; C105 -0.62 9.01 18.28; H106 -0.74 9.81 19.01; H107 -1.57 8.46 18.21; H108 -0.43 9.46 17.31; C109 0.64 7.42 20.59; H110 -0.35 7.03 20.83; H111 0.81 8.30 21.22; H112 1.38 6.67 20.88; C113 2.04 5.70 17.76; N114 0.72 6.39 17.80; C115 -0.28 5.44 18.36; H116 2.78 6.32 17.27; H117 1.94 4.76 17.21; H118 2.39 5.47 18.77; H119 -1.24 5.95 18.49; H120 0.07 5.04 19.31; H121 -0.44 4.63 17.65"}, "reactions": [{"sort": "scission of its Si–NMe₂ bond", "equation": "SiMe₃(NMe₂) → SiMe₃* + NMe₂*", "reacting_bonds": {"where_the_path's_search_began": "with the molecule's Si brought to an O atom bonded to two Al, and its N to an Al atom bonded to three O, across the bond between those", "bonds_to_form": ["Si100–O71", "N114–Al88"], "bonds_to_break": ["Si100–N114"], "bonds_free_to_break_or_stay": ["O71–Al88"]}, "outcome": "One saddle was found on the path.", "values": [{"quantity": "barrier, from the bound molecule to the highest saddle", "eV": {"r²SCAN+rVV10": 0.42, "HSE06-D3(BJ)": 0.35, "optB88-vdW": 0.44, "rev-vdW-DF2": 0.43, "ωB97M-V": 0.44}, "agreement": "The slab's 5 methods with dispersion span 0.09 eV, or 21% of r²SCAN+rVV10's value."}, {"quantity": "energy of the highest saddle, from the reactants apart", "eV": {"r²SCAN+rVV10": -1.53, "HSE06-D3(BJ)": -1.63, "optB88-vdW": -1.52, "rev-vdW-DF2": -1.33, "ωB97M-V": -1.55}, "agreement": "The slab's 5 methods with dispersion agree on the sign, and span 0.30 eV, or 20% of r²SCAN+rVV10's value."}, {"quantity": "reaction energy with all the products on the surface, from the reactants apart", "eV": {"r²SCAN+rVV10": -2.17, "HSE06-D3(BJ)": -2.3, "optB88-vdW": -2.21, "rev-vdW-DF2": -1.97, "ωB97M-V": -2.23}, "agreement": "The slab's 5 methods with dispersion agree on the sign, and span 0.33 eV, or 15% of r²SCAN+rVV10's value."}], "states": [{"state": "the path's start", "is": "a minimum", "energy_eV": -1.94, "lengths_Å": {"Si100–O71": 3.22, "N114–Al88": 2.01, "Si100–N114": 1.84, "O71–Al88": 1.7}, "bonded_neighbours_Å": {"O71": "Al88 1.70, Al89 1.76", "Al88": "O71 1.70, O82 1.71, O61 1.81, N114 2.01", "Si100": "N114 1.84, C101 1.86, C109 1.86, C105 1.87", "N114": "C113 1.49, C115 1.49, Si100 1.84, Al88 2.01"}, "bader_charges_e": {"O71": -1.68, "Al88": 2.56, "Si100": 2.98, "N114": -1.57, "sum over the atoms from the gas": 0.01}, "gap_eV": {"r²SCAN+rVV10": 4.16, "HSE06-D3(BJ)": 5.21}, "dipole_e_Å": 0.18}, {"state": "the saddle", "is": "a saddle", "energy_eV": -1.53, "lengths_Å": {"Si100–O71": 1.88, "N114–Al88": 1.88, "Si100–N114": 2.09, "O71–Al88": 1.77}, "angles_deg": {"N114–Si100–O71": 77, "Al88–O71–Si100": 101, "Si100–N114–Al88": 91, "O71–Al88–N114": 86}, "imaginary_wavenumber_per_cm": 52, "bonded_neighbours_Å": {"O71": "Al88 1.77, Al89 1.83, Si100 1.88", "Al88": "O82 1.70, O71 1.77, O61 1.79, N114 1.88", "Si100": "C109 1.88, C105 1.92, C101 1.92, O71 1.88, N114 2.09", "N114": "C113 1.47, C115 1.48, Al88 1.88, Si100 2.09"}, "bader_charges_e": {"O71": -1.7, "Al88": 2.56, "Si100": 2.99, "N114": -1.51, "sum over the atoms from the gas": 0.01}, "gap_eV": {"r²SCAN+rVV10": 3.26, "HSE06-D3(BJ)": 4.09}, "dipole_e_Å": -0.41}, {"state": "the path's end", "is": "a minimum", "energy_eV": -2.17, "lengths_Å": {"Si100–O71": 1.71, "N114–Al88": 1.8, "Si100–N114": 3.48, "O71–Al88": 1.85}, "bonded_neighbours_Å": {"O71": "Si100 1.71, Al88 1.85, Al89 1.92", "Al88": "O82 1.74, O61 1.79, O71 1.85, N114 1.80", "Si100": "O71 1.71, C109 1.86, C105 1.86, C101 1.87", "N114": "C113 1.44, C115 1.45, Al88 1.80"}, "bader_charges_e": {"O71": -1.73, "Al88": 2.56, "Si100": 3.03, "N114": -1.48, "sum over the atoms from the gas": 0.03}, "gap_eV": {"r²SCAN+rVV10": 2.43, "HSE06-D3(BJ)": 3.33}, "dipole_e_Å": -0.19}], "vibrations_at_its_top": {"method": "r²SCAN+rVV10, harmonic, with imaginary wavenumbers written as negative", "moving_atoms": "C5H15NOSi", "zero_point_energy_less_the_reactants_eV": 0.07, "wavenumbers_per_cm": [3117, 3105, 3102, 3097, 3089, 3075, 3074, 3064, 3057, 3049, 3005, 3004, 2988, 2986, 2974, 1514, 1497, 1494, 1478, 1476, 1475, 1466, 1457, 1455, 1451, 1450, 1431, 1282, 1264, 1261, 1247, 1185, 1142, 1113, 1059, 945, 869, 840, 823, 791, 762, 704, 686, 676, 625, 600, 558, 538, 437, 377, 370, 301, 297, 282, 263, 257, 248, 236, 231, 213, 196, 176, 164, 151, 105, 77, 55, 28, -56]}, "positions_Å": {"the saddle": "O61 11.07 5.56 14.84; O71 8.77 6.72 16.18; O82 11.44 8.18 15.33; Al88 10.51 6.88 15.90; Al89 7.68 5.69 15.13; Si100 8.68 6.92 18.04; C101 6.87 6.27 17.91; H102 6.27 6.87 17.23; H103 6.84 5.22 17.56; H104 6.37 6.26 18.88; C105 8.87 6.29 19.85; H106 8.09 6.80 20.42; H107 9.82 6.48 20.35; H108 8.66 5.22 19.93; C109 8.71 8.80 18.08; H110 7.72 9.17 17.78; H111 9.43 9.22 17.38; H112 8.93 9.20 19.07; C113 11.65 7.37 18.48; N114 10.71 6.53 17.73; C115 11.00 5.10 17.99; H116 11.48 8.42 18.26; H117 12.68 7.12 18.20; H118 11.55 7.21 19.56; H119 10.92 4.88 19.06; H120 12.00 4.84 17.65; H121 10.28 4.47 17.46", "the path's end": "O61 11.04 5.54 14.80; O71 8.78 6.77 16.21; O82 11.26 8.21 15.03; Al88 10.61 6.87 15.92; Al89 7.68 5.68 15.08; Si100 8.23 7.42 17.69; C101 6.37 7.50 17.72; H102 5.95 8.21 17.01; H103 5.89 6.53 17.54; H104 6.07 7.80 18.73; C105 8.75 6.32 19.10; H106 8.12 6.50 19.97; H107 9.79 6.49 19.38; H108 8.64 5.26 18.83; C109 8.95 9.13 17.84; H110 8.61 9.79 17.04; H111 10.04 9.12 17.82; H112 8.65 9.57 18.79; C113 12.42 7.52 18.08; N114 11.58 6.56 17.40; C115 11.75 5.23 17.95; H116 12.35 8.50 17.60; H117 13.48 7.22 18.07; H118 12.14 7.65 19.14; H119 11.51 5.19 19.02; H120 12.78 4.86 17.83; H121 11.10 4.51 17.44"}}, {"sort": "a reaction in which its Si–C bond parts", "equation": "SiMe₃(NMe₂) → SiC₄H₁₂N* + CH₃*", "reacting_bonds": {"where_the_path's_search_began": "as in a pose that reacted while it was relaxed", "bonds_to_form": ["Si100–O71"], "bonds_to_break": ["Si100–C101"], "pairs_that_the_search_drew_together": ["C101–Al88"]}, "outcome": "One saddle was found on the path.", "values": [{"quantity": "barrier, from the bound molecule to the highest saddle", "eV": {"r²SCAN+rVV10": 0.97, "HSE06-D3(BJ)": 0.93, "optB88-vdW": 1.03, "rev-vdW-DF2": 1.01, "ωB97M-V": 0.98}, "agreement": "The slab's 5 methods with dispersion span 0.10 eV, or 10% of r²SCAN+rVV10's value."}, {"quantity": "energy of the highest saddle, from the reactants apart", "eV": {"r²SCAN+rVV10": -0.98, "HSE06-D3(BJ)": -1.05, "optB88-vdW": -0.94, "rev-vdW-DF2": -0.76, "ωB97M-V": -1.01}, "agreement": "The slab's 5 methods with dispersion agree on the sign, and span 0.29 eV, or 30% of r²SCAN+rVV10's value."}, {"quantity": "reaction energy with all the products on the surface, from the reactants apart", "eV": {"r²SCAN+rVV10": -2.55, "HSE06-D3(BJ)": -2.64, "optB88-vdW": -2.54, "rev-vdW-DF2": -2.3, "ωB97M-V": -2.65}, "agreement": "The slab's 5 methods with dispersion agree on the sign, and span 0.35 eV, or 14% of r²SCAN+rVV10's value."}], "notes": ["Where two minima follow each other on the path, the saddle between them wasn't located. They can differ in conformation or in bonding."], "states": [{"state": "the saddle", "is": "a saddle", "energy_eV": -0.98, "lengths_Å": {"Si100–O71": 1.93, "Si100–C101": 1.98, "C101–Al88": 2.38}, "angles_deg": {"C101–Si100–O71": 86}, "imaginary_wavenumber_per_cm": 122, "bonded_neighbours_Å": {"O71": "Al88 1.69, Al89 1.86, Si100 1.93", "Al88": "O82 1.67, O71 1.69, O61 1.75, H103 1.92, C101 2.38", "Si100": "C105 1.88, C109 1.93, C101 1.98, N114 1.89, O71 1.93", "C101": "H104 1.09, H102 1.09, H103 1.12, Si100 1.98, Al88 2.38"}, "bader_charges_e": {"O71": -1.7, "Al88": 2.56, "Si100": 3.02, "C101": -0.72, "sum over the atoms from the gas": 0.01}, "gap_eV": {"r²SCAN+rVV10": 3.66, "HSE06-D3(BJ)": 4.5}, "dipole_e_Å": -0.29, "other_bonds_since_the_reactants": "Al88–H103 and Al89–N114 formed"}, {"state": "the path's end", "is": "a minimum", "energy_eV": -2.55, "lengths_Å": {"Si100–O71": 1.66, "Si100–C101": 3.78, "C101–Al88": 1.97}, "bonded_neighbours_Å": {"O71": "Si100 1.66, Al88 1.82, Al89 2.05", "Al88": "O82 1.72, O61 1.80, O71 1.82, C101 1.97", "Si100": "O71 1.66, N114 1.79, C105 1.85, C109 1.85", "C101": "H104 1.09, H102 1.09, H103 1.10, Al88 1.97"}, "bader_charges_e": {"O71": -1.72, "Al88": 2.53, "Si100": 3.09, "C101": -0.69, "sum over the atoms from the gas": 0.07}, "gap_eV": {"r²SCAN+rVV10": 4.2, "HSE06-D3(BJ)": 5.1}, "dipole_e_Å": 0.08, "other_bonds_since_the_reactants": "Al89–N114 formed"}]}], "rates": {"about": "Rates are by transition-state theory, from each named method's energies on r²SCAN+rVV10's structures, with a value for each temperature. The spread is the range of the methods' logarithms. rev-vdW-DF2 and optB88-vdW are close kin, so their agreement shows little. Gases are ideal, with their translation, rigid rotation, symmetry number and spin. Calculated vibrations are r²SCAN+rVV10's harmonic ones, of the whole molecule and of the surface's light atoms that it engages. A small imaginary one counts as real, and any under 50 cm⁻¹ is raised to that. Every site is taken to cover 0.2 nm², to match the calculated one, to ignore its neighbours and to trap each molecule that strikes it while it's empty. Desorption follows from that by detailed balance. “At once” marks a constant over kT/h, about 10¹³ s⁻¹, where this theory fails and no spread is given. A reaction's rate is how fast an unreacted site is converted for good, if that were its only reaction. A product can fall back until its by-product leaves, or until a further step uses it up, which is assumed to take a second. Only the time that a site spends unreacted is counted, so a rate can exceed that step's. The rate includes the wait for a molecule, so it can't exceed the collisions, and methods that all reach that limit may still differ on the barrier. Tunnelling, other conformers and a weakly bound molecule's free gliding are left out, so the spread isn't the whole error. These are single steps on an ideal face, and not rates of growth.", "celsius": [150, 250, 350, 450], "gas_pressure_Pa": 10, "log10_collisions_with_a_site_per_second": [4.4, 4.3, 4.3, 4.3], "the_whole_molecule": {"vibrations": "calculated", "entropy_of_adsorption_J_per_mol_K_at_250_C_and_1_bar": -211, "desorption": {"log10_prefactor_per_second_at_250_C": 19.1, "arrhenius_activation_energy_eV_at_250_C": {"r²SCAN+rVV10": 1.8, "rev-vdW-DF2": 1.62, "optB88-vdW": 1.82, "HSE06-D3(BJ)": 1.84, "ωB97M-V": 1.84}, "log10_rate_constant_per_second": {"r²SCAN+rVV10": [-2.4, 1.8, 4.5, 6.5], "rev-vdW-DF2": [-0.2, 3.5, 6.0, 7.8], "optB88-vdW": [-2.6, 1.6, 4.4, 6.4], "HSE06-D3(BJ)": [-2.8, 1.4, 4.3, 6.3], "ωB97M-V": [-2.8, 1.4, 4.2, 6.2], "spread": [2.6, 2.1, 1.8, 1.6]}}, "log10_share_of_sites_taken_if_it_did_not_react": {"r²SCAN+rVV10": [0.0, 0.0, -0.4, -2.3], "rev-vdW-DF2": [0.0, -0.1, -1.7, -3.5], "optB88-vdW": [0.0, 0.0, -0.4, -2.1], "HSE06-D3(BJ)": [0.0, 0.0, -0.3, -2.0], "ωB97M-V": [0.0, 0.0, -0.3, -2.0], "spread": [0.0, 0.1, 1.4, 1.5]}}, "reactions": [{"equation": "SiMe₃(NMe₂) → SiMe₃* + NMe₂*", "note": "By r²SCAN+rVV10 at 250 °C its product mostly falls back, so its rate rests on the assumed further step, and would be higher if that is quicker.", "vibrations": "calculated", "over_its_transition_state_from_the_bound_molecule": {"log10_prefactor_per_second_at_250_C": 12.1, "arrhenius_activation_energy_eV_at_250_C": {"r²SCAN+rVV10": 0.4, "rev-vdW-DF2": 0.41, "optB88-vdW": 0.42, "HSE06-D3(BJ)": 0.33, "ωB97M-V": 0.41}, "log10_rate_constant_per_second": {"r²SCAN+rVV10": [7.4, 8.3, 8.9, 9.4], "rev-vdW-DF2": [7.3, 8.2, 8.8, 9.3], "optB88-vdW": [7.2, 8.1, 8.7, 9.2], "HSE06-D3(BJ)": [8.2, 9.0, 9.5, 9.8], "ωB97M-V": [7.2, 8.1, 8.8, 9.2], "spread": [1.0, 0.9, 0.8, 0.6]}}, "log10_reverse_rate_constant_per_second": {"r²SCAN+rVV10": [3.2, 4.7, 5.7, 6.5], "rev-vdW-DF2": [3.3, 4.8, 5.8, 6.5], "optB88-vdW": [2.7, 4.3, 5.4, 6.2], "HSE06-D3(BJ)": [2.8, 4.4, 5.5, 6.3], "ωB97M-V": [2.8, 4.4, 5.4, 6.2], "spread": [0.6, 0.5, 0.4, 0.3]}, "log10_rate_of_first_reaching_its_product_per_site_per_second": {"r²SCAN+rVV10": [4.4, 4.3, 4.3, 4.3], "rev-vdW-DF2": [4.4, 4.3, 4.3, 4.2], "optB88-vdW": [4.4, 4.3, 4.3, 4.3], "HSE06-D3(BJ)": [4.4, 4.3, 4.3, 4.3], "ωB97M-V": [4.4, 4.3, 4.3, 4.3], "spread": [0.0, 0.0, 0.0, 0.1]}, "log10_rate_per_site_per_second_if_it_were_the_only_reaction": {"r²SCAN+rVV10": [4.0, 3.5, 2.7, 0.6], "rev-vdW-DF2": [3.9, 3.3, 1.3, -0.8], "optB88-vdW": [4.1, 3.7, 3.0, 0.9], "HSE06-D3(BJ)": [4.3, 4.1, 3.6, 1.5], "ωB97M-V": [4.1, 3.7, 3.0, 1.0], "spread": [0.4, 0.8, 2.3, 2.3]}}, {"equation": "SiMe₃(NMe₂) → SiC₄H₁₂N* + CH₃*", "note": "By r²SCAN+rVV10 at 450 °C its product mostly falls back, so its rate rests on the assumed further step, and would be higher if that is quicker.", "vibrations": "calculated", "over_its_transition_state_from_the_bound_molecule": {"log10_prefactor_per_second_at_250_C": 11.7, "arrhenius_activation_energy_eV_at_250_C": {"r²SCAN+rVV10": 0.94, "rev-vdW-DF2": 0.99, "optB88-vdW": 1.0, "HSE06-D3(BJ)": 0.91, "ωB97M-V": 0.95}, "log10_rate_constant_per_second": {"r²SCAN+rVV10": [0.4, 2.6, 4.0, 5.1], "rev-vdW-DF2": [-0.1, 2.2, 3.7, 4.8], "optB88-vdW": [-0.3, 2.0, 3.5, 4.7], "HSE06-D3(BJ)": [0.9, 2.9, 4.3, 5.3], "ωB97M-V": [0.3, 2.5, 3.9, 5.0], "spread": [1.2, 0.9, 0.8, 0.6]}}, "log10_reverse_rate_constant_per_second": {"r²SCAN+rVV10": [-6.2, -2.6, -0.2, 1.6], "rev-vdW-DF2": [-5.8, -2.3, 0.1, 1.8], "optB88-vdW": [-6.5, -2.8, -0.4, 1.4], "HSE06-D3(BJ)": [-6.3, -2.7, -0.3, 1.5], "ωB97M-V": [-6.9, -3.2, -0.7, 1.1], "spread": [1.1, 0.9, 0.8, 0.7]}, "log10_rate_of_first_reaching_its_product_per_site_per_second": {"r²SCAN+rVV10": [0.4, 2.6, 3.5, 2.8], "rev-vdW-DF2": [-0.1, 2.1, 1.9, 1.2], "optB88-vdW": [-0.3, 2.0, 3.1, 2.5], "HSE06-D3(BJ)": [0.9, 2.9, 3.8, 3.3], "ωB97M-V": [0.3, 2.5, 3.6, 3.0], "spread": [1.2, 0.9, 1.9, 2.1]}, "log10_rate_per_site_per_second_if_it_were_the_only_reaction": {"r²SCAN+rVV10": [0.4, 2.6, 3.3, 1.2], "rev-vdW-DF2": [-0.1, 2.1, 1.6, -0.6], "optB88-vdW": [-0.3, 2.0, 3.0, 1.1], "HSE06-D3(BJ)": [0.9, 2.9, 3.7, 1.8], "ωB97M-V": [0.3, 2.5, 3.5, 1.9], "spread": [1.2, 0.9, 2.1, 2.5]}}]}, "run_times": ["placing of the adsorbate's starts, by geometry alone: 4 s on 4 vCPUs (Intel Xeon).", "relaxations with a learned potential, and not DFT, 2 runs (121 atoms): 1 to 46 s each on one shared H100.", "anneals by molecular dynamics, and relaxations with a learned potential, and not DFT, 3 runs (121 atoms): 60 to 81 s each on one shared H100.", "search for poses with the learned potential PET-MAD-S 1.6.0 and D3 (121 atoms): 1,948 s on 16 vCPUs (AMD EPYC).", "r²SCAN+rVV10 relaxation, with the learned potential PET-MAD choosing the steps, 11 runs (99 to 121 atoms): 47 to 408 s each on 16 vCPUs (AMD EPYC, Intel Xeon).", "r²SCAN+rVV10 single point, with a search for lower electronic states, 13 runs (99 to 121 atoms): 36 to 136 s each on 16 vCPUs (AMD EPYC, Intel Xeon).", "r²SCAN+rVV10 relaxation of a molecule in the DFT code, with the learned potential PET-MAD choosing the steps (22 atoms): 37 s on 8 vCPUs (AMD EPYC).", "r²SCAN+rVV10 single point of a molecule in the DFT code, with a search for lower electronic states (22 atoms): 38 s on 8 vCPUs (AMD EPYC).", "search for the step's paths with the learned potential PET-MAD and D3(BJ) (121 atoms): 5,075 s on 16 vCPUs (AMD EPYC).", "first guesses at the step's saddles with the learned potential PET-MAD and D3(BJ) (121 atoms): 428 s on 16 vCPUs (Intel Xeon).", "searches for saddles and their ends with a learned potential, and not DFT, 3 runs (121 atoms): 47 to 351 s each on one shared H100.", "turning groups about their bonds, with no energies: 4 s on 4 vCPUs (AMD EPYC).", "checks of the proposed structures with the learned potential PET-MAD and D3(BJ) (121 atoms): 281 s on 8 vCPUs (AMD EPYC).", "r²SCAN+rVV10 search for saddles and their ends in the DFT code, with the learned potential PET-MAD choosing the steps, 2 runs (121 atoms): 410 to 546 s each on 32 vCPUs (AMD EPYC, Intel Xeon).", "rev-vdW-DF2 single point of a molecule in the DFT code, with a search for lower electronic states (22 atoms): 22 s on 8 vCPUs (AMD EPYC).", "optB88-vdW single point of a molecule in the DFT code, with a search for lower electronic states (22 atoms): 22 s on 8 vCPUs (AMD EPYC).", "HSE06-D3(BJ) single point of a molecule in the DFT code, with a search for lower electronic states (22 atoms): 11 s on one H200.", "ωB97M-V single point of a molecule in the DFT code, with a search for lower electronic states (22 atoms): 17 s on one H200.", "rev-vdW-DF2 single point, with a search for lower electronic states, 2 runs (99 to 121 atoms): 49 to 50 s each on 16 vCPUs (Intel Xeon).", "optB88-vdW single point, with a search for lower electronic states, 2 runs (99 to 121 atoms): 67 to 102 s each on 16 vCPUs (Intel Xeon).", "HSE06-D3(BJ) single point, with a search for lower electronic states, 2 runs (99 to 121 atoms): 182 to 278 s each on 16 vCPUs (AMD EPYC, Intel Xeon).", "ωB97M-V single point, with a search for lower electronic states, 2 runs (99 to 121 atoms): 350 to 439 s each on 16 vCPUs (AMD EPYC).", "rev-vdW-DF2 single points on 3 structures in the DFT code, with a search for lower electronic states, 2 runs (121 atoms): 242 to 477 s each on 16 vCPUs (Intel Xeon).", "optB88-vdW single points on 3 structures in the DFT code, with a search for lower electronic states, 2 runs (121 atoms): 173 to 248 s each on 16 vCPUs (Intel Xeon).", "HSE06-D3(BJ) single points on 3 structures in the DFT code, with a search for lower electronic states, 2 runs (121 atoms): 420 to 780 s each on 16 vCPUs (AMD EPYC, Intel Xeon).", "ωB97M-V single points on 3 structures in the DFT code, with a search for lower electronic states, 2 runs (121 atoms): 2,285 to 4,475 s each on 16 vCPUs (Intel Xeon).", "r²SCAN+rVV10 force constants by finite differences in the DFT code, 11 runs (99 to 121 atoms): 168 to 2,534 s each on 16 vCPUs (AMD EPYC, Intel Xeon).", "r²SCAN+rVV10 force constants by finite differences in the DFT code (22 atoms): 930 s on 8 vCPUs (AMD EPYC)."]}